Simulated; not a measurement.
{"formula": "InGeS3", "space_group": "P-31m", "property": "band gap", "method": {"name": "HSE06, without phonons or spin–orbit coupling, but for the values that name the coupling", "program": "dft", "known_error": "In our tests on 150 semiconductors to which it gave 1 to 4 eV, HSE06 missed the measured gap by 0.3 eV on average, and was up to about 1 eV too narrow in ionic ones."}, "notes": ["HSE06's band edges were sought on its k-mesh, at points where the ground state's bands lie at or near their edges, and where its own levels pointed to a narrower gap. So a place that symmetry doesn't fix is usually taken from those bands, and is only rough.", "Coordinates of k are in the reciprocal axes of the conventional cell."], "values": {"band_gap_eV": 1.91, "gap_type": "indirect", "valence_top_at": "near k = (0.33, 0.24, 0.14)", "conduction_bottom_at": "Γ", "least_direct_gap_eV": 2.65, "least_direct_gap_at": "Γ", "band_gap_with_spin_orbit_eV": 1.91}, "structure": {"cell": {"a": 6.298, "c": 6.548}, "sites": [["In", "2c", "1/3", "2/3", 0], ["Ge", "2e", 0, 0, 0.1782], ["S", "6k", 0.3433, 0, 0.2581]], "relaxed_in": "r²SCAN+rVV10", "starting_structure": "a calculated one from the Alexandria database"}, "ground_state": {"method": "r²SCAN+rVV10", "program": "dft", "energy_above_hull_meV_per_atom": 0, "band_gap_eV": 1.44, "magnetic_order": "none"}, "notes_on_the_results": {"notes": ["Spin–orbit coupling doesn't change the gap in r²SCAN on this structure, and so is taken not to change HSE06's."]}, "run_times": {"this_property": ["HSE06 single point with band energies (10 atoms, 81 k-points, bands at 1 k-point): 59 s on 16 vCPUs (AMD EPYC).", "r²SCAN single point, 2 runs (10 atoms): 5 s (192 k-points) and 6 s (4×4×4 k-mesh) on 4 vCPUs.", "r²SCAN single point with band energies, 2 runs (10 atoms, 4×4×4 k-mesh): 4 s (bands at 15 k-points) and 6 s (bands at 63 k-points) on 4 vCPUs (AMD EPYC).", "r²SCAN+SOC single point with band energies (10 atoms, 4×4×4 k-mesh, with a search for the band edges): 64 s on 16 vCPUs (AMD EPYC).", "Together these used 34 vCPU-minutes.", "Of these, the runs added for a study of the band edges with spin–orbit coupling used 18 vCPU-minutes."]}}